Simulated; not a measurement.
{"formula": "Y3Au7Ga4", "space_group": "C2/m", "property": "vacancy", "of": {"defect": "Ga vacancy", "site": ["Ga", "4i", 0.1246, 0, 0.8413], "charge": 0}, "method": {"name": "r²SCAN supercell, relaxed in a fixed cell", "program": "dft", "known_error": "In 25 pure metals the vacancy's energy was 0.3 eV from the measured one on average and up to 1.1 eV off; no alloy or metallic compound was checked, and of magnetic compounds only two oxides, whose O vacancies were 0.3 and 0.9 eV too high."}, "notes": ["It is in a supercell of 56 atoms that repeats every 10.3 Å.", "Its cell was run without spin, so no moment was looked for.", "In the compound the chemical potential of Ga is at most its element's, and wherever it is lower, the vacancy costs less by as much.", "An element's sites are numbered in the order in which the structure lists them.", "The values leave out spin–orbit coupling."], "values": {"formation_energy_with_its_atom_put_in_its_element_eV": 0.92, "the_same_with_no_atom_moved_eV": 1.37, "element_as": "α-Ga (space group Cmce)", "change_of_net_moment_muB": null}, "structure": {"cell": {"a": 16.202, "b": 4.34, "c": 9.359, "beta": 124.33}, "sites": [["Y", "2a", 0, 0, 0], ["Y", "4i", 0.3184, 0, 0.3247], ["Au", "2c", 0, 0, 0.5], ["Au", "4i", 0.1407, 0, 0.4021], ["Au", "4i", 0.3146, 0, 0.9548], ["Au", "4i", 0.4997, 0, 0.7309], ["Ga", "4i", 0.1246, 0, 0.8413], ["Ga", "4i", 0.324, 0, 0.6947]], "relaxed_in": "r²SCAN", "starting_structure": "a calculated one from the Alexandria database"}, "ground_state": {"method": "r²SCAN", "program": "dft", "energy_above_hull_meV_per_atom": 14, "magnetic_order": "none"}, "notes_on_the_results": {"notes": ["Of the sites that DFT relaxed, the cheapest is Ga1.", "Relaxing moves the nearest atoms: 6 Au by between 0.38 Å inwards and 0.07 Å outwards; 3 Y by 0.10 to 0.56 Å inwards. The distances that shorten by 0.4 Å or more, to under 3.6 Å, are 2 Au–Y from 3.53 to 3.11 Å and 2 Au–Au from 3.44 to 2.99 Å.", "A learned potential (PET-OMat) gave DFT its first guesses, and found no other low minimum by pushing the atoms around this vacancy. From the undistorted crystal, DFT reached the same energy. Also relaxed: Ga2 from a pushed guess, 0.20 eV higher (its largest move is Au's 1.53 Å and its shortest new contact is Au–Au at 2.88 Å); Ga2 from its first guess, 0.22 eV higher (its largest move is Au's 1.55 Å and its shortest new contact is Au–Au at 2.87 Å); Ga2 from the undistorted crystal, 0.25 eV higher (its largest move is Au's 0.43 Å). That comparison is only on the relaxation's coarser k-points."]}, "run_times": {"this_property": ["The learned potential PET-OMat, relaxations of a supercell with a vacancy (55 atoms, 2 defect positions): 58 s on 16 vCPUs (AMD EPYC).", "r²SCAN relaxation in a fixed cell, 6 runs (16 k-points): from 61 s (56 atoms, 5 steps) to 3.2 min (55 atoms, 7 steps) on 16 vCPUs (AMD EPYC), summing to 10 min.", "r²SCAN single point, 4 runs: from 23 s (55 atoms, 16 k-points) to 5.2 min (55 atoms, 144 k-points) on 16 vCPUs (AMD EPYC), summing to 7.0 min.", "r²SCAN single point (14 atoms, 64 k-points): 17 s on 4 vCPUs (Intel Xeon).", "Together these used 4.8 vCPU-hours.", "Its runs, timed or not, include those on the perfect crystal, but not any shared ones behind its element's energy."]}}